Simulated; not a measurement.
{"property": "XPS core-level shifts at a defect", "host": "wurtzite GaN", "formula": "GaN", "space_group": "P6_3mc", "defect": "Au on a site of Ga", "symbol": "Au_Ga(-2)", "charge": -2, "series": ["Core-level shifts of the host's atoms around a guest on a site of Ga in wurtzite GaN"], "method": "Every value is calculated by DFT, and not measured, in the plane-wave PAW program VASP 6.6.1. The cell has 156 sites, on a lattice from r²SCAN in our DFT code, with one mean-value k-point, a cutoff of 410 eV, a finer grid for the density than usual and the PAW files Au, Ga_d_GW and N. The start is the lowest state of this charge in an earlier search of many sites, shapes and spins, in r²SCAN and HSE06. Its relaxation is in the meta-GGA r²SCAN, as a closed shell. That state's bonds, charges and core levels are used to choose at most three atoms, within 5.5 Å of the defect. On that structure, r²SCAN, the screened hybrid HSE06 and the GGA PBEsol give each one's binding energy as the difference of two total energies (ΔSCF), without and with a whole core hole. Its electron leaves the cell, the valence electrons relax, and the atoms and the other core electrons are held. The hole has no spin, and there is no spin–orbit coupling. Such an energy holds a constant of the PAW file, so only its shift is given, from a reference in the same supercell. Our own code aligns each cell with the perfect one by its far atoms' core levels, and takes out the potential of a charged defect's images, as Kumagai and Oba's point charges (Phys. Rev. B 89, 195205) in the crystal's calculated static permittivity. Bader charges are from critic2, with the smooth valence density summed in the whole density's basins, so they can differ from all-electron ones. The warm-ups start from neutral atoms' density, which in a charged cell draws a harmless warning from VASP's mixer (BRMIX).", "definitions": "A positive shift is to a higher binding energy. It's that between two peaks of one sample, with one Fermi level, in the limit of few defects. A defect that moves the Fermi level also moves all the peaks together, which isn't counted. A charged defect's own potential is counted, with no screening by free carriers or by a nearby defect of the other sign. The initial-state part is from the Kohn–Sham core level in the ground state, and the screening part is the rest, which is negative where the electrons screen the hole better than at the reference. The final state is the one that an SCF with a closed shell reached, and there are no satellites, widths or intensities. Few atoms lie beside a dilute defect, so a shift doesn't show that its peak could be seen. A small v is a vacancy.", "lab_check": "This method missed its lab check, whose mark was a mean miss of 25%. On 36 shifts of a host's atom with one or two known bonds changed, r²SCAN's mean miss was 0.63 eV, or 56% of the measured shifts' mean size (59% in HSE06 and 52% in PBEsol). Of the 34 that were measured at 0.3 eV or more, it gave 33 the right sign and 1 almost no shift, but it gave the smaller shift of Si–H in silicon the wrong sign. All are lines of O, C, Si, Ge or As, so no metal's line was checked, and none was measured at a lone defect in a bulk crystal. They are of the same bond at a surface, at an interface or in a film, where its strain, screening and charge differ. Our shift was too large in 13 of the 14 where our defect was charged (mostly O–H), and too small in 15 of the 22 where it was neutral. On 6 shifts between two forms of a guest, mostly in heavily doped or implanted samples, r²SCAN's mean miss was 2.55 eV (89%), with every sign right. Most of that miss is from two shifts in SiO₂ between forms of opposite charge, which it made about 2.5 times too large.", "known_error": "In our tests in r²SCAN, a cell about twice as large moved 35 shifts at 16 charged defects by a mean 0.02 eV (1.5% of their mean size) and at most 0.08, and 12 shifts at 6 neutral ones by a mean 0.04 eV (6%) and at most 0.15, at a deep defect in silicon. A cutoff of 600 eV with harder PAW files for the light elements moved 20 shifts by a mean 0.01 eV (0.7%). Like atoms' core levels in the perfect cells differ by up to 0.04 eV, and mostly by under 0.01, so a shift of under 0.1 eV means little. Searching 47 defects again, with three times the random moves, found a state that was over 0.1 eV lower at 5 of their 154 stable charges (3%), all in oxides.", "notes": ["Au's own line isn't given, as this defect is the reference for Au's other forms in this crystal."], "lines": [{"line": "N 1s", "atom": "N4", "which": "the N whose bonds the defect changes most, or one of several such, which is on or near a site of its own, 2.3 Å from the nearest part of the defect", "neighbours_in_r²SCAN": "3 Ga at 1.87 Å and 1 Au at 2.31 Å", "Bader_charge_in_r²SCAN_e": -1.54, "against": "the line of N in the perfect crystal", "shift_eV": {"r²SCAN": -1.73, "HSE06": -1.76, "PBEsol": -1.63}, "agreement_between_methods": "The three methods agree on the sign. They span 0.13 eV, or 8% of their mean size.", "parts_in_r²SCAN_eV": {"initial_state": -1.58, "screening": -0.15}, "alignment_and_images_included_in_r²SCAN_eV": -0.6, "reference_sites_in_r²SCAN": [{"neighbours": "4 Ga at 1.95 Å", "Bader_charge_e": -1.61}]}, {"line": "Ga 2p", "atom": "Ga10", "which": "of the Ga at and around the defect, the one with the largest initial-state shift, which is on or near a site of its own, 3.2 Å from the nearest part of the defect", "neighbours_in_r²SCAN": "4 N at 1.87 to 1.98 Å", "Bader_charge_in_r²SCAN_e": 1.62, "against": "the line of Ga in the perfect crystal", "shift_eV": {"r²SCAN": -0.97, "HSE06": -0.99, "PBEsol": -0.95}, "agreement_between_methods": "The three methods agree on the sign. They span 0.04 eV, or 4% of their mean size.", "parts_in_r²SCAN_eV": {"initial_state": -0.95, "screening": -0.02}, "alignment_and_images_included_in_r²SCAN_eV": -0.58, "reference_sites_in_r²SCAN": [{"neighbours": "4 N at 1.95 Å", "Bader_charge_e": 1.61}]}], "structure_in_r²SCAN": {"shape": "One Au lies on a 4-fold site of Ga, with 4 N at 2.18 to 2.31 Å.", "largest_force_eV_per_Å": 0.02, "nearest_and_most_shifted_atoms": {"columns": "atom, x, y and z (Å from the defect's middle), Bader charge (e), and initial-state shift (eV; Ga 2p and N 1s) from its own site in the perfect crystal, or for one of the defect's own atoms from its reference", "rows": ["Au1 0.000 0.000 0.000 +0.13 –", "N2 -0.004 -0.029 2.183 -1.51 -1.29", "N3 0.005 2.092 -0.933 -1.54 -1.54", "N4 -1.822 -1.075 -0.928 -1.54 -1.58", "N5 1.825 -1.078 -0.926 -1.54 -1.57", "Ga6 -0.001 1.828 2.448 +1.62 -0.87", "Ga7 1.605 -0.954 2.448 +1.62 -0.87", "Ga8 -1.610 -0.955 2.451 +1.62 -0.86", "Ga9 -1.582 2.726 -0.178 +1.62 -0.94", "Ga10 1.589 2.724 -0.170 +1.62 -0.95", "Ga11 3.178 -0.033 -0.174 +1.62 -0.94", "Ga12 -3.178 -0.035 -0.177 +1.62 -0.94", "Ga13 -1.595 -2.769 -0.177 +1.62 -0.95", "Ga14 1.595 -2.772 -0.175 +1.62 -0.95", "Ga15 0.001 1.822 -2.779 +1.62 -0.94", "Ga16 1.600 -0.948 -2.774 +1.62 -0.93"]}, "primitive_cell_Å": ["3.1839 0.0000 0.0000", "-1.5920 2.7574 0.0000", "0.0000 0.0000 5.1846"], "supercell_matrix": [[3, -1, 1], [-2, -3, 2], [1, -2, -2]], "nearest_image_Å": 12.6}, "run_times": ["r²SCAN relaxation in VASP, with core levels and a triplet's single point (156 atoms): 1,143 s on 16 vCPUs (AMD EPYC).", "r²SCAN relaxation of the perfect cell in VASP, with core levels (156 atoms): 701 s on 16 vCPUs (AMD EPYC).", "r²SCAN single point in VASP, and its Bader charges in critic2, 2 runs (156 atoms): 605 to 891 s each on 16 vCPUs (AMD EPYC).", "r²SCAN single points without a core hole and with each, in VASP, from a semilocal warm-up, 3 runs (156 atoms): 840 to 1,093 s each on 16 vCPUs (AMD EPYC).", "HSE06 single point without a core hole, in VASP, from a semilocal warm-up, 2 runs (156 atoms): 2,410 to 3,015 s each on 16 vCPUs (AMD EPYC).", "HSE06 single point with a core hole, in VASP, from a semilocal warm-up, 4 runs (156 atoms): 1,786 to 3,529 s each on 16 vCPUs (AMD EPYC, Intel Xeon).", "PBEsol single points without a core hole and with each, in VASP, from a semilocal warm-up, 3 runs (156 atoms): 486 to 1,046 s each on 16 vCPUs (AMD EPYC).", "PBEsol single point without a core hole, in VASP, from a semilocal warm-up (156 atoms): 181 s on 16 vCPUs (Intel Xeon)."]}